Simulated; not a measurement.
{"formula": "BaS", "space_group": "P6_3/mmc", "property": "spin–orbit splittings at the band edges", "method": {"name": "r²SCAN with spin–orbit coupling", "program": "dft", "known_error": "In our tests on 11 semiconductors with no atom heavier than tellurium, r²SCAN's split-off energies were typically 5% under the measured ones (in Carrier and Wei, arXiv:cond-mat/0403409), while its gaps are usually too narrow, and its spin splittings have had only one test against measurement (Sakano et al., arXiv:1205.3005)."}, "notes": ["The bands, and so the gap, were made self-consistent with spin–orbit coupling, with no atom moved.", "The crystal has an inversion, which with time reversal keeps every level twofold, so no band's spins are split.", "The remaining notes are on the crystal's structure and ground state.", "The gap in r²SCAN+rVV10 is typically 20 to 30% too narrow, by our tests."], "values": {"r²SCAN_gap_without_the_coupling_eV": 2.28, "r²SCAN_gap_with_the_coupling_eV": 2.28, "valence_top_at": "Γ", "conduction_bottom_at": "M", "valence_spin_splitting_meV": 0, "valence_spin_splitting_coefficient_α_eV_Å": 0, "conduction_spin_splitting_meV": 0, "conduction_spin_splitting_coefficient_α_eV_Å": 0}, "measured": ["Measured on BaS (NaCl structure, Fm-3m): band gap 3.81 eV (2 K, indirect, X-Gamma).", "Measured on BaS (rock salt, Fm-3m): band gap 3.8 eV (indirect).", "Measured on BaS (NaCl type, Fm-3m): band gap 3.81 eV (single crystal, 2 K, indirect, X conduction band to Gamma valence band)."], "structure": {"cell": {"a": 4.376, "c": 7.742}, "sites": [["Ba", "2c", "1/3", "2/3", 0.25], ["S", "2a", 0, 0, 0]], "relaxed_in": "r²SCAN+rVV10", "starting_structure": "a calculated one from the Open Quantum Materials Database"}, "ground_state": {"method": "r²SCAN+rVV10", "program": "dft", "energy_above_hull_meV_per_atom": 64, "magnetic_order": "none"}, "notes_on_the_results": {"notes": ["Without the coupling, neither edge is a threefold level that lies clear of the other bands, so no split-off energy is given.", "The remaining notes are on the crystal's structure and ground state.", "The crystal lies 64 meV per atom above another structure of this formula, a measured one (COD 9008600) in space group Fm-3m."]}, "run_times": {"this_property": ["r²SCAN single point, 2 runs (4 atoms): 5 s (81 k-points) and 7 s (405 k-points) on 4 vCPUs (AMD EPYC).", "r²SCAN single point with band energies, 2 runs (4 atoms, 81 k-points): 4 s (bands at 8 k-points) and 8 s (bands at 65 k-points) on 4 vCPUs (AMD EPYC).", "r²SCAN+SOC single point with band energies (4 atoms, 81 k-points, with a search for the band edges over many further k-points): 7 s on 16 vCPUs (AMD EPYC).", "Together these used 3.5 vCPU-minutes."]}}